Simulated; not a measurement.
{"formula": "Hf4ZrFe5", "space_group": "P4/mmm", "property": "magnetic moments under pressure", "method": {"name": "r²SCAN, from cells of slightly less and more volume with the shape and atoms relaxed, at 0 K", "program": "dft", "known_error": "In our tests of r²SCAN on three strongly magnetic metals, the net moment's fall with pressure was within 12% of the measured one in two of them, but three times too small in YFe₂, and in 29 crystals whose d ln m/d ln V was 1 or more, another meta-GGA found no magnetic order in half, and typically differed by a factor of two in the rest."}, "notes": ["The values leave out spin–orbit coupling.", "The remaining notes are on the crystal's structure and ground state.", "r²SCAN puts the magnetic metals Cr, Fe and Co too low in energy beside many of their compounds, so one that has been made can seem unstable, most of all where that element is among its competing phases.", "r²SCAN can give a metal moments that are too large, or that the real one lacks, and can choose the wrong order."], "values": {"log_moment_slope_with_log_volume": 5.87, "hydrostatic_bulk_modulus_GPa": 145}, "structure": {"cell": {"a": 3.155, "c": 15.595}, "sites": [["Hf", "2g", 0, 0, 0.2011], ["Hf", "2g", 0, 0, 0.4003], ["Zr", "1a", 0, 0, 0], ["Fe", "1d", 0.5, 0.5, 0.5], ["Fe", "2h", 0.5, 0.5, 0.1015], ["Fe", "2h", 0.5, 0.5, 0.3006]], "relaxed_in": "r²SCAN", "starting_structure": "a calculated one from the Alexandria database"}, "ground_state": {"method": "r²SCAN", "program": "dft", "energy_above_hull_meV_per_atom": 89, "magnetic_order": "antiferromagnetic"}, "notes_on_the_results": {"notes": ["With 2% less and more volume (steps of 0.02 in ln V), and the shape and atoms relaxed, in the same magnetic order, the pressure changes by +3.04 and −2.76 GPa, which is a bulk modulus of 145 GPa. Each 1% of volume changes a by 0.36% and c by 0.29%.", "The integral of the spin density's size, which is 0.67 μB per atom, changes by −12.43% when squeezed and by +11.06% when stretched, so d ln m/d ln V is 5.87."]}, "run_times": {"this_property": ["r²SCAN relaxation in a fixed cell, 7 runs (20 atoms, 288 k-points, spin-polarised): from 2.1 min (2 steps) to 9.4 min (4 steps) on 16 vCPUs (Intel Xeon), summing to 31 min."]}}